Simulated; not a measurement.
{"formula": "AuGaGe", "space_group": "F-43m", "property": "Mössbauer parameters", "of": {"nucleus": "197Au"}, "method": {"name": "r²SCAN", "program": "dft", "known_error": "In our tests on ten salts, and no alloy, its splittings missed the measured ones by 0.4 mm/s on average, and by as much where they were small."}, "notes": ["The parameters are for atoms at rest. They are calculated with harder PAW data than usual. Velocities are for the γ ray of 77.3 keV.", "The line was fitted to shifts from −1.47 to +2.45 mm/s, so one outside that range may be further off.", "The values leave out spin–orbit coupling."], "values": {"sites": {"Au": {"isomer_shift_mm_per_s": null, "quadrupole_splitting_mm_per_s": 0}}}, "structure": {"cell": {"a": 6.163}, "sites": [["Au", "4a", 0, 0, 0], ["Ga", "4c", 0.25, 0.25, 0.25], ["Ge", "4d", 0.75, 0.75, 0.75]], "relaxed_in": "r²SCAN", "starting_structure": "a calculated one from the Alexandria database"}, "ground_state": {"method": "r²SCAN", "program": "dft", "energy_above_hull_meV_per_atom": 128, "magnetic_order": "none"}, "notes_on_the_results": {"notes": ["At Au the isomer shift comes out as +3.51 mm/s.", "By Löwdin's projections, Au's d orbitals hold 9.49 electrons. These counts move charge from anions to cations, so they compare only between sites with like neighbours, and to about 0.03 electron.", "The isomer shift is against a source in Pt, from the density at the nucleus by a straight line that is fitted to the measured shifts of 12 sites. It misses those by nearly a fifth of their range, so the shift isn't given as a value."]}, "run_times": {"this_property": ["r²SCAN single point with electric field gradients, 2 runs (3 atoms, 800 eV cutoff): 49 s (19×19×19 k-mesh) and 1.7 min (26×26×26 k-mesh) on 4 vCPUs (Intel Xeon).", "r²SCAN single point (3 atoms, 15×15×15 k-mesh): 14 s on 4 vCPUs (Intel Xeon).", "Together these used 11 vCPU-minutes."]}}